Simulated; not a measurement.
{"formula": "HfSn(BO3)2", "space_group": "R-3", "property": "spin–orbit splittings at the band edges", "method": {"name": "r²SCAN with spin–orbit coupling", "program": "dft", "known_error": "In our tests on 11 semiconductors with no atom heavier than tellurium, r²SCAN's split-off energies were typically 5% under the measured ones (in Carrier and Wei, arXiv:cond-mat/0403409), while its gaps are usually too narrow, and its spin splittings have had only one test against measurement (Sakano et al., arXiv:1205.3005)."}, "notes": ["The bands, and so the gap, were made self-consistent with spin–orbit coupling, with no atom moved.", "The crystal has an inversion, which with time reversal keeps every level twofold, so no band's spins are split.", "Coordinates of k are in the reciprocal axes of the conventional cell.", "The remaining notes are on the crystal's structure and ground state.", "The gap in r²SCAN is typically 20 to 30% too narrow, by our tests."], "structure": {"cell": {"a": 5.029, "c": 16.495}, "sites": [["Hf", "3a", 0, 0, 0], ["Sn", "3b", 0, 0, 0.5], ["B", "6c", 0, 0, 0.2599], ["O", "18f", 0.0368, 0.4246, 0.4076]], "relaxed_in": "r²SCAN", "starting_structure": "a guess, made by putting other elements into a structure that a learned potential had relaxed, and scaling its cell"}, "values": {"r²SCAN_gap_without_the_coupling_eV": 4.06, "r²SCAN_gap_with_the_coupling_eV": 3.97, "valence_top_at": "near k = (0.28, 0.14, 0.71)", "conduction_bottom_at": "zone-boundary point k = (0.5, 0, 0.5)", "valence_spin_splitting_meV": 0, "valence_spin_splitting_coefficient_α_eV_Å": 0, "conduction_spin_splitting_meV": 0, "conduction_spin_splitting_coefficient_α_eV_Å": 0}, "ground_state": {"method": "r²SCAN", "program": "dft", "energy_above_hull_meV_per_atom": 68, "magnetic_order": "none"}, "notes_on_the_results": {"notes": ["Without the coupling, neither edge is a threefold level that lies clear of the other bands, so no split-off energy is given."]}, "run_times": {"this_property": ["r²SCAN+SOC single point with band energies (10 atoms, 81 k-points, with a search for the band edges over many further k-points): 8 s on 16 vCPUs (AMD EPYC)."]}}